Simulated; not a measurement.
{"formula": "YCrO4", "space_group": "I4_1/amd", "property": "the elastic constants, and the bulk, shear and Young's moduli", "method": {"name": "small strains, starting from the crystal as relaxed in revPBE", "program": "our DFT code", "run_in": "revPBE", "as_run": ["Our DFT code strained the relaxed crystal, in revPBE."], "by_quantity": ["bulk modulus: revPBE, Hill's mean"], "in_general": "The cell is strained slightly along each independent direction, its atoms are relaxed, and the elastic constants are read from the stresses, in the ground state's own method and magnetic order. The moduli are Hill's means for a dense polycrystal at 0 K. They say how a perfect crystal gives at first, and nothing of when it yields or breaks. Our DFT code, VASP or ABINIT gives the forces and stresses, and our own scripts fit the constants to them. Outside our DFT code they also relax the atoms, and they correct VASP's stress for its cutoff.", "caveats": ["The ground state's runs didn't search the filling of the open d or f shell, so a state of lower energy, perhaps with a gap, may have been missed."]}, "notes": ["Our DFT code strained the relaxed crystal, in revPBE."], "values": {"bulk_modulus_in_GPa": 114, "shear_modulus_in_GPa": 43, "Young's_modulus_in_GPa": 116}, "structure": {"origin_choice": 2, "cell": {"a": 7.234, "c": 6.305}, "sites": [["Y", "4a", 0, 0.75, 0.125], ["Cr", "4b", 0, 0.25, 0.375], ["O", "16h", 0, 0.0679, 0.2017]], "relaxed_in": "revPBE", "starting_structure": "a measured one from the Crystallography Open Database"}, "notes_on_the_results": {"notes": ["Elastic constants in GPa (atoms relaxed under strains of about 2%, x along a and y in the plane of a and b): C₁₁ = 184, C₁₂ = 48.5, C₁₃ = 79.7, C₃₃ = 273, C₄₄ = 43.7, C₆₆ = 16.7.", "A polycrystal, by Hill's mean: bulk modulus 114 GPa, shear modulus 43.4 GPa, Young's modulus 116 GPa, Poisson's ratio 0.33."]}, "run_times": {"this_calculation": ["Our DFT code, revPBE relaxation in a fixed cell for the elastic constants, 5 runs (12 atoms, 11×11×11 k-mesh, spin-polarised): from 17 s (1 step) to 2.4 min (8 steps) on 16 vCPUs, summing to 7.3 min."]}}